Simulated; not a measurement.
{"material": "amorphous La₄₄Ta₂₅Si₂₁Hf₁₀ oxide", "nominal_atomic_percent": {"Hf": 3.44, "La": 15.15, "O": 65.58, "Si": 7.23, "Ta": 8.61}, "how_its_cells_were_made": "The learned potential PET-MAD-S 1.6 cooled 6 melts of about 101 atoms (starting temperature 3700 to 4500 K) at 82 to 99 K/ps, with its pressure corrected to DFT's, to 45% of their starting temperature, and then to 300 K in a few ps. VASP, in r²SCAN+rVV10 without spin, then relaxed each glass's atoms and volume at 0 K. Springs kept the hot anions from pairing. So fast a quench leaves more disorder than a real glass has, and the composition may really crystallise or unmix.", "cell": "Number 1 of 6. One cell's values scatter about the glass's.", "atoms_in_the_cell": {"Hf": 3, "La": 15, "O": 65, "Si": 7, "Ta": 9}, "structure": {"method": "A learned potential's quench, last relaxed in r²SCAN+rVV10 by our DFT code.", "cubic_cell_side_angstrom": 11.269, "positions_angstrom": {"Hf": [[8.56, 4.02, 2.49], [6.56, 2.48, 0.39], [8.31, 9.77, 1.33]], "La": [[10.43, 1.19, 2.99], [10.61, 3.15, 11.06], [9.79, 4.75, 7.28], [1.78, 3.92, 2.49], [5.06, 5.77, 1.02], [5.28, 5.18, 6.57], [3.35, 3.3, 9.49], [10.49, 7.05, 1.99], [11.22, 9.07, 6.55], [5.08, 10.26, 2.98], [8.01, 0.66, 8.32], [2.35, 0.45, 4.67], [3.2, 7.28, 8.68], [6.03, 8.91, 6.8], [5.33, 10.52, 10.54]], "O": [[9.04, 4.64, 9.68], [0.91, 4.38, 9.64], [3.55, 5.13, 8.08], [9.71, 7.07, 10.57], [7.15, 6.45, 10.54], [10.24, 11.08, 4.86], [0.76, 3.27, 6.93], [4.11, 7.39, 6.26], [9.62, 2.39, 7.71], [0.96, 2.47, 4.44], [6.9, 9.2, 4.31], [8.88, 5.36, 0.93], [3.61, 10.84, 1.19], [6.99, 6.9, 5.69], [10.53, 6.98, 7.96], [6.07, 6.63, 2.99], [1.48, 1.6, 8.98], [8.38, 8.01, 2.2], [1.4, 10.59, 10.55], [3.51, 0.68, 10.07], [4.9, 7.64, 10.6], [8.32, 10.08, 6.61], [10.79, 5.47, 5.42], [3.19, 2.59, 5.85], [8.5, 2.64, 0.82], [3.65, 8.18, 3.22], [9.51, 8.4, 4.62], [5.84, 11.25, 7.54], [7.12, 1.58, 6.13], [6.62, 1.21, 10.15], [1.28, 0.27, 2.41], [0.97, 7.04, 10.03], [8.68, 10.73, 10.83], [4.07, 4.35, 2.7], [5.67, 1.41, 1.85], [11.01, 0.88, 0.47], [8.47, 10.95, 2.91], [3.24, 1.99, 2.92], [3.37, 0.45, 7.16], [1.71, 9.28, 8.02], [4.15, 9.86, 5.26], [5.28, 3.81, 10.94], [10.67, 9.13, 9.34], [2.06, 4.77, 5.07], [7.69, 4.2, 6.39], [1.99, 2.45, 0.49], [4.01, 9.64, 8.83], [10.54, 3.41, 2.25], [6.54, 3.8, 2.15], [8.75, 5.75, 3.53], [5.78, 6.87, 8.26], [0.98, 6.29, 3.35], [0.74, 0.22, 6.69], [0.48, 5.3, 0.75], [8.46, 2.79, 4.15], [6.87, 8.95, 9.3], [1.5, 7.22, 5.82], [4.95, 1.05, 4.56], [6.38, 9.7, 1.19], [5.89, 3.42, 4.79], [10.42, 9.36, 0.94], [10.39, 0.39, 9.02], [2.92, 5.51, 10.97], [1.54, 9.53, 4.81], [5.17, 2.82, 7.68]], "Si": [[6.23, 7.52, 9.68], [7.41, 2.99, 5.37], [1.76, 3.28, 5.65], [10.77, 7.54, 9.42], [0.92, 5.99, 4.94], [1.34, 5.54, 10.67], [8.65, 5.82, 10.68]], "Ta": [[10.59, 10.57, 10.69], [7.51, 7.18, 3.91], [2.59, 10.88, 8.67], [3.05, 8.35, 4.92], [2.07, 0.54, 0.71], [5.04, 1.38, 6.55], [8.68, 10.05, 4.75], [0.1, 1.56, 7.76], [4.96, 2.69, 3.16]]}}, "density": {"method": "The volume that VASP's r²SCAN+rVV10 gave after the learned potential's quench.", "known_error": "It was 4% from the measured density (root mean square) in 45 oxide glasses and dense films.", "g_per_cm3": 6.36}, "thermal_conductivity": {"method": "Calculated by the harmonic theory of Allen and Feldman, in r²SCAN+rVV10 without spin, by our plane-wave PAW DFT code. That relaxed the cell's atoms again at its volume, to 0.003 eV/Å, and found its force constants by perturbation theory, at 500 eV and Γ. They were interpolated to 4×4×4 wavevectors, with the long-ranged forces of the Born charges. A mode's diffusivity sums its couplings to the others by the heat flux, and we gave that sum's delta function a Gaussian's standard deviation of 1.1 meV, which is four spacings of the lower half of the modes. The modes have Bose–Einstein statistics, and the structure is frozen at every temperature. Anharmonicity, the long free paths of sound waves, any electrons' heat and a film's interfaces are left out.", "known_error": "It usually reads low, and it failed its check on films. For about 55 bulk oxide glasses at room temperature, it gave a median 0.8 of the measured value, and 0.65 to 1.1 for eight in ten. About a quarter of those were measured as diffusivities, which we multiplied by our own heat capacities. For 19 oxide and nitride films the median was 0.8 too, but that range was 0.5 to 1.6, and it predicted the changes between one laboratory's films no better than assuming none. In–Zn and In–Ga–Zn oxides read 0.45 to 0.75, and no oxide of Hf or Zr could be checked. Other temperatures are nearly unchecked, and the cold values can be much lower still, as Si₃N₄'s was at 100 K.", "cautions": ["Some of these results are doubtful; see the notes after them."], "at_300_k_w_per_m_k": 0.632, "along_x_y_and_z_at_300_k_w_per_m_k": [0.669, 0.637, 0.592], "by_temperature_w_per_m_k": {"100 K": 0.354, "150 K": 0.462, "200 K": 0.54, "250 K": 0.594, "300 K": 0.632, "400 K": 0.681, "500 K": 0.708, "600 K": 0.724}, "notes_on_the_results": {"cautions": ["In this cell, some interpolated modes away from Γ are imaginary, and are left out."]}}, "dielectric_response": {"method": "Perturbation theory in r²SCAN+rVV10 by our DFT code, on a shifted 2×2×2 mesh, with the ions' part from the harmonic modes at Γ. One soft mode can dominate that part in a cell.", "known_error": "These weren't themselves checked against measurements. In 356 oxide cells both constants were a median 2% above those of a method in VASP, whose static constant erred by about 25% against measured oxides. That one was 1.6 to 1.8 times too high for five of nine films with much La or Zr, and only 0.4 to 0.6 of the four highest measured constants, those of Nb₂O₅, SrTa₂O₆, LaLuO₃ and a bismuth borate.", "electronic_dielectric_constant": 3.78, "static_dielectric_constant": 16.2, "mean_born_charges_e": {"Hf": 4.53, "La": 4.23, "O": -2.26, "Si": 3.29, "Ta": 5.22}}, "run_times": ["r²SCAN+rVV10 relaxation, perturbation theory with a field and Allen–Feldman sums in our DFT code (99 atoms): 1,004 s on 16 vCPUs (AMD EPYC)."]}